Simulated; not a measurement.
{"formula": "Zr4CoRu3", "space_group": "P4/mmm", "property": "magnetic ground state among collinear orders", "method": {"name": "r²SCAN", "program": "dft", "known_error": "On metals of V to Ni other than oxides and halides in our tests, it told rightly whether a magnet has a net moment or is an antiferromagnet in 82 of 96, made strong magnets' net moments 14% too large on average, and gave moments to 13 of 22 that have no magnetic order. Its competing phases and elements may have used any of our builds. Put on one zero, their energies agreed within 0.13 meV per atom in nine of ten, but about one magnetic run in fifty ended in another state."}, "notes": ["The moments are spins alone, and a site's is that within a sphere whose radius is about 0.4 of its atom's shortest bond.", "A label such as Zr1 counts that element's sites, in the structure's order.", "The polarisation is averaged over about 0.1 eV.", "Moments that are too large can reverse the polarisation's sign, as they do in iron.", "r²SCAN puts the magnetic metals Cr, Fe and Co too low in energy beside many of their compounds, so one that has been made can seem unstable, most of all where that element is among its competing phases.", "In our tests r²SCAN made most magnetic metals' net moments too large, a few by over half. A weak moment can be several times too large, and even a large one may not be real."], "caution": "Some of these results are doubtful; see the notes after them.", "structure": {"cell": {"a": 3.242, "c": 13.048}, "sites": [["Zr", "2g", 0, 0, 0.1227], ["Zr", "2g", 0, 0, 0.3742], ["Co", "1c", 0.5, 0.5, 0], ["Ru", "1d", 0.5, 0.5, 0.5], ["Ru", "2h", 0.5, 0.5, 0.2493]], "relaxed_in": "r²SCAN", "starting_structure": "a calculated one from the Alexandria database"}, "values": {"magnetic_order": "ferromagnetic", "kind_of_order_is_decided_in_this_method": true, "net_moment_μB_per_formula_unit": 1.25, "magnetisation_T": 0.11, "site_moments_μB": {"Zr1": -0.08, "Co": 1.6, "Ru1": 0.05, "Ru2": 0.05}, "spin_polarisation_at_fermi_level_percent": 43, "list_of_orders": [{"order": "parallel spins", "energy_meV_per_magnetic_atom": 0}, {"order": "spins opposed in none of the Co–Co pairs at 3.24 Å, none at 4.58 Å and all at 13.05 Å", "energy_meV_per_magnetic_atom": 12.2}, {"order": "spins opposed in 1/4 of the Co–Co pairs at 3.24 Å, half at 4.58 Å and none at 13.05 Å", "energy_meV_per_magnetic_atom": 22}, {"order": "spins opposed in half of the Co–Co pairs at 3.24 Å, half at 4.58 Å and none at 13.05 Å", "energy_meV_per_magnetic_atom": 44}, {"order": "spins opposed in all of the Co–Co pairs at 3.24 Å, none at 4.58 Å and none at 13.05 Å", "energy_meV_per_magnetic_atom": 112}]}, "ground_state": {"method": "r²SCAN", "program": "dft", "energy_above_hull_meV_per_atom": 7}, "notes_on_the_results": {"notes": ["By their coarse meshes of k-points, the list's energies can be several meV off.", "This is the lowest state found from nine collinear starts. The list's distances and energies, per Co, are from rougher runs with fewer k-points, on the structure relaxed from parallel spins. With the full k-points, and relaxed only where that promised a gain, the best other state lies 11.5 meV per Co higher. The list leaves out further states, from +64 up."]}}